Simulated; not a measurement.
{"formula": "Ca2AuSb", "space_group": "Fm-3m", "property": "point defect", "of": {"defect": "Ca vacancy"}, "method": {"name": "HSE06 supercell at one k-point, with the atoms held where r²SCAN+rVV10 left them after a search in PBEsol, and corrected for its size", "program": "VASP 6.6.1, with our DFT code for the band gap and the permittivities, and pydefect 0.10.1 for the correction"}, "notes": ["Charges from +2 to −2 were calculated, in a supercell of 48 atoms whose images lie 10.5 Å apart. There, at one mean-value k-point, away from Γ, VASP relaxed 13 defect structures with PBEsol, and then, with r²SCAN+rVV10, the best at each charge that the defect held. A relaxation stops, often at its first step in the second functional, once it is predicted to gain under 4 meV more in the first or 8 meV in the second, and that gain is counted. One that runs out of steps may have up to 50 meV left. The size correction (after Kumagai and Oba) uses a static permittivity of 47. Across a direct gap of only 0.50 eV that permittivity may be too large, and so the correction too small.", "A shallow level's depth isn't the hybrid's own, since the model takes its mass and permittivity from the study in r²SCAN.", "The remaining notes are on the crystal's structure and ground state.", "The ground state's two gaps alone don't show whether spin–orbit coupling has inverted the bands.", "Without spin–orbit coupling, a narrow gap in r²SCAN+rVV10 of a compound of Sb, Te, Hg or Tl can be too wide as well as too narrow.", "With spin–orbit coupling a gap in r²SCAN+rVV10 is usually too narrow, unless the bands are inverted, so it needn't be nearer the real one than the gap without."], "caution": "Some of these results are doubtful; see the notes after them.", "structure": {"cell": {"a": 7.446}, "sites": [["Ca", "8c", 0.25, 0.25, 0.25], ["Au", "4a", 0, 0, 0], ["Sb", "4b", 0.5, 0.5, 0.5]], "relaxed_in": "r²SCAN+rVV10", "starting_structure": "a calculated one from the Open Quantum Materials Database"}, "values": {"host_band_gap_eV": 0.36, "stable_charges": [0, -1, -2], "transition_levels": [{"charges": "0/-1", "above_valence_band_eV": 0.0, "below_conduction_band_eV": 0.36, "kind": "shallow acceptor"}, {"charges": "-1/-2", "above_valence_band_eV": 0.0, "below_conduction_band_eV": 0.36, "kind": "shallow acceptor"}]}, "ground_state": {"method": "r²SCAN+rVV10", "program": "our DFT code", "energy_above_hull_meV_per_atom": 43, "magnetic_order": "none"}, "notes_on_the_results": {"notes": ["VASP then ran HSE06 on two of the defect's structures and on the perfect cell, with the atoms held. Those are the states that were stable in r²SCAN or might become so, and the hybrid hasn't tested any other charge. The valence-band top is the perfect cell's highest level, moved by r²SCAN's step from its k-point to the true top, and the gap of 0.4 eV is HSE06's by our DFT code. These values leave out spin–orbit coupling, which narrows the ground state's gap by 0.38 eV.", "As the Fermi level rises through the gap, the defect's charge goes from 0 to −1, then −2. (0/−1) is shallow: no deeper state of its hole was found, and a hydrogen-like model with a calculated band mass of 0.1 free-electron masses binds it by under 0.01 eV. (−1/−2) is shallow: no deeper state of its hole was found, and a hydrogen-like model with a calculated band mass of 0.1 free-electron masses binds it by under 0.01 eV. No positive state was found to be stable in the gap.", "Counting from the valence-band top, the study from r²SCAN+rVV10's energies, in the same gap, has (0/−1) shallow, under 0.01 eV from the valence-band top by a hydrogen-like model; (−1/−2) shallow, under 0.01 eV from the valence-band top by a hydrogen-like model.", "At a charge of −2, its 4 nearest Au (at first 3.22 Å away) move about 0.25 Å outwards, its 4 nearest Sb (at first 3.22 Å away) move about 0.05 Å outwards, and its 6 nearest Ca (at first 3.72 Å away) move about 0.2 Å inwards.", "In HSE06 some of the charge is in a band at a charge of −1, so that state is left out.", "These further numbers aren't settled. A state at a charge of −1 isn't counted, since some of the charge is in a band. If it is counted, then by HSE06's own states, at −1 and −2, (−1/−2) lies 0.32 eV inside the valence band. The energy of so spread a hole depends on the cell. At its one k-point, the perfect crystal's highest filled level lies 0.64 eV below the valence-band top, and the hole gains up to 0.11 eV by exchange with itself.", "The remaining notes are on the crystal's structure and ground state.", "Another structure of this formula, one from our own calculations in space group P2_1/m, lies 42 meV per atom below the crystal."], "on_the_method": {"known_error": "This sort of defect wasn't checked systematically, but donors' levels deeper than 0.1 eV were 0.3 eV from measured ones on average, and anion vacancies' 0.5 eV."}}, "run_times": {"this_property": ["Our DFT code, r²SCAN single point, 2 runs (4 atoms): 5 s (5×5×5 k-mesh) and 6 s (7×7×7 k-mesh) on 4 vCPUs (AMD EPYC).", "Our DFT code, r²SCAN single point with band energies, 4 runs (4 atoms, 6×6×6 k-mesh): from 6 s (bands at 18 k-points) to 7 s (bands at 21 k-points) on 4 vCPUs (AMD EPYC), summing to 26 s.", "Our DFT code, HSE06 single point with band energies (4 atoms, 5×5×5 k-mesh, bands at 3 k-points): 13 s on 16 vCPUs (AMD EPYC).", "Our DFT code, r²SCAN single point with band energies (4 atoms, 6×6×6 k-mesh, bands at 4 k-points): 6 s on 4 vCPUs (Intel Xeon).", "Our DFT code, r²SCAN DFPT Γ-point phonons, permittivity and Born charges with their ground state (4 atoms, 7×7×7 k-mesh, 11×11×11 k-mesh for the density and further k-points of its own for the field's response): 2.2 min on 4 vCPUs (Intel Xeon).", "pydefect, finite-size charge corrections, 16 runs: 2 to 3 s each on 4 vCPUs, summing to 46 s.", "Its runs, timed or not, include those on the perfect crystal, and the semilocal search for the defect's structures."]}}